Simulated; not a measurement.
{"formula": "B4C", "space_group": "R-3m", "property": "the elastic constants, and the bulk, shear and Young's moduli", "method": {"name": "small strains, starting from the crystal as relaxed in rVV10", "program": "VASP 6.6.1", "run_in": "rVV10", "as_run": ["VASP strained the relaxed crystal, in rVV10."], "in_general": "The cell is strained slightly along each independent direction, its atoms are relaxed, and the elastic constants are read from the stresses, in the ground state's own method and magnetic order. The moduli are Hill's means for a dense polycrystal at 0 K. They say how a perfect crystal gives at first, and nothing of when it yields or breaks. Our DFT code, VASP or ABINIT gives the forces and stresses, and our own scripts fit the constants to them. Outside our DFT code they also relax the atoms, and they correct VASP's stress for its cutoff.", "caveats": ["This is the ideal B₁₂(CCC) structure that was first published. Real boron carbide has mostly B₁₁C icosahedra and C–B–C chains, and a model of that is calculated apart."]}, "notes": ["VASP strained the relaxed crystal, in rVV10."], "structure": {"cell": {"a": 5.651, "c": 12.112}, "sites": [["B", "18h", 0.1079, 0.8921, 0.3861], ["B", "18h", 0.1662, 0.8338, 0.1406], ["C", "3a", 0, 0, 0], ["C", "6c", 0, 0, 0.1099]], "relaxed_in": "rVV10", "starting_structure": "a calculated one from the Materials Project"}, "values": {"bulk_modulus_in_GPa": 225, "shear_modulus_in_GPa": 182, "Young's_modulus_in_GPa": 429}, "notes_on_the_results": {"notes": ["Elastic constants in GPa (atoms relaxed under strains of about 1%, x along a and y in the plane of a and b): C₁₁ = 501, C₁₂ = 105, C₁₃ = 71.1, C₃₃ = 525, C₄₄ = 150, C₁₄ = 13.8.", "A polycrystal, by Hill's mean: bulk modulus 225 GPa, shear modulus 182 GPa, Young's modulus 429 GPa, Poisson's ratio 0.18."]}, "run_times": {"this_calculation": ["The learned potential PET-OMat, finite-difference Hessian to precondition DFT's relaxation, 5 runs (15 atoms): 10 to 13 s each on 4 vCPUs, summing to 55 s.", "VASP, rVV10 relaxation in a fixed cell for the elastic constants, 5 runs (15 atoms, 175 k-points): from 42 s (2 steps) to 2.1 min (3 steps) on 32 vCPUs, summing to 7.2 min.", "Together these used 3.9 vCPU-hours."]}}